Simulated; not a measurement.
{"formula": "NaClO2·3H2O", "space_group": "P-1", "property": "electric field gradients and quadrupole couplings", "method": {"name": "r²SCAN+rVV10", "program": "dft", "known_error": "In our tests on 74 crystals, 83 quadrupole couplings of various elements lay typically 10% from the measured ones, and within 25% four times in five, though small ones can be far off."}, "notes": ["The gradients are for atoms at rest. Vzz is the tensor's principal value of largest size. A coupling is the size of eQVzz/h, for the isotope's tabulated quadrupole moment Q (Stone, IAEA, INDC(NDS)-0833, 2021). A site's number counts its element's sites in the structure's order.", "Our tests had no ²H. Where water or a CH₃, NH₃ or NH₄ group turns, a measured coupling is an average, and can be far smaller.", "The remaining notes are on the crystal's structure and ground state.", "The gap in r²SCAN+rVV10 is typically 20 to 30% too narrow, by our tests."], "caution": "Some of these results are doubtful; see the notes after them.", "structure": {"cell": {"a": 5.301, "b": 6.348, "c": 8.625, "alpha": 72.03, "beta": 86.16, "gamma": 69.78}, "sites": [["Na", "2i", 0.2326, 0.0459, 0.1014], ["H", "2i", 0.0968, 0.9391, 0.6461], ["H", "2i", 0.124, 0.8143, 0.4342], ["H", "2i", 0.2005, 0.1832, 0.7591], ["H", "2i", 0.2392, 0.5952, 0.0684], ["H", "2i", 0.3125, 0.3778, 0.7615], ["H", "2i", 0.3601, 0.7253, 0.9153], ["Cl", "2i", 0.3904, 0.3264, 0.3766], ["O", "2i", 0.0114, 0.9111, 0.3352], ["O", "2i", 0.2153, 0.7517, 0.99], ["O", "2i", 0.3153, 0.663, 0.6243], ["O", "2i", 0.3211, 0.2172, 0.8217], ["O", "2i", 0.3219, 0.3168, 0.2053]], "relaxed_in": "r²SCAN+rVV10", "starting_structure": "a measured one from the Crystallography Open Database"}, "values": {"sites": {"Na": {"Vzz_1e21_V_per_m2": 0.46, "asymmetry": 0.9, "isotope": "23Na", "quadrupole_coupling_size_MHz": 1.16, "highest_NQR_line_MHz": 0.654}, "H1": {"Vzz_1e21_V_per_m2": 3.37, "asymmetry": 0.13, "isotope": "2H", "quadrupole_coupling_size_MHz": 0.233, "highest_NQR_line_MHz": 0.182}, "H2": {"Vzz_1e21_V_per_m2": 3.56, "asymmetry": 0.12, "isotope": "2H", "quadrupole_coupling_size_MHz": 0.246, "highest_NQR_line_MHz": 0.192}, "H3": {"Vzz_1e21_V_per_m2": 3.41, "asymmetry": 0.14, "isotope": "2H", "quadrupole_coupling_size_MHz": 0.236, "highest_NQR_line_MHz": 0.185}, "H4": {"Vzz_1e21_V_per_m2": 3.23, "asymmetry": 0.13, "isotope": "2H", "quadrupole_coupling_size_MHz": 0.223, "highest_NQR_line_MHz": 0.175}, "H5": {"Vzz_1e21_V_per_m2": 3.56, "asymmetry": 0.13, "isotope": "2H", "quadrupole_coupling_size_MHz": 0.246, "highest_NQR_line_MHz": 0.193}, "H6": {"Vzz_1e21_V_per_m2": 3.84, "asymmetry": 0.12, "isotope": "2H", "quadrupole_coupling_size_MHz": 0.265, "highest_NQR_line_MHz": 0.207}, "Cl": {"Vzz_1e21_V_per_m2": -52.8, "asymmetry": 0.47, "Vzz_axis": "at 90° to its shortest bond (to O)", "isotope": "35Cl", "quadrupole_coupling_size_MHz": 104, "highest_NQR_line_MHz": 54.1}, "O1": {"Vzz_1e21_V_per_m2": -13.2, "asymmetry": 0.85, "isotope": "17O", "quadrupole_coupling_size_MHz": 8.16, "highest_NQR_line_MHz": 2.21}, "O2": {"Vzz_1e21_V_per_m2": -13.5, "asymmetry": 0.86, "isotope": "17O", "quadrupole_coupling_size_MHz": 8.36, "highest_NQR_line_MHz": 2.26}, "O3": {"Vzz_1e21_V_per_m2": 24.0, "asymmetry": 0.32, "isotope": "17O", "quadrupole_coupling_size_MHz": 14.8, "highest_NQR_line_MHz": 4.37}, "O4": {"Vzz_1e21_V_per_m2": -13.5, "asymmetry": 0.79, "isotope": "17O", "quadrupole_coupling_size_MHz": 8.36, "highest_NQR_line_MHz": 2.29}, "O5": {"Vzz_1e21_V_per_m2": 24.2, "asymmetry": 0.4, "isotope": "17O", "quadrupole_coupling_size_MHz": 15.0, "highest_NQR_line_MHz": 4.36}}}, "ground_state": {"method": "r²SCAN+rVV10", "program": "dft", "energy_above_hull_meV_per_atom": 97, "magnetic_order": "none"}, "notes_on_the_results": {"notes": ["By Löwdin's projections, Cl's p orbital along the axis of Vzz holds 1.99 electrons, and the two across it 1.09 each on average. These counts move charge from anions to cations, so they compare only between sites with like neighbours, and to about 0.03 electron. In our tests such counts followed large changes of a gradient, but not always those of about 10%.", "Where the asymmetry is near 1, Vzz's sign and axis say little.", "The remaining notes are on the crystal's structure and ground state.", "Its volume ends 8% smaller than in the measured structure from which it began. The calculation leaves out thermal and zero-point expansion."]}, "run_times": {"this_property": ["r²SCAN+rVV10 single point with electric field gradients (26 atoms, 168 k-points): 12 s on 16 vCPUs (AMD EPYC).", "r²SCAN+rVV10 single point (26 atoms, 168 k-points): 17 s on 16 vCPUs (AMD EPYC).", "Together these used 7.7 vCPU-minutes."]}}